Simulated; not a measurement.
{"formula": "CaV2O4", "space_group": "Fddd", "property": "refractive index and optical absorption", "method": {"name": "r²SCAN+U by independent particles, moved to HSE06's gap, without excitons, local fields, phonons or spin–orbit coupling", "program": "dft", "known_error": "We have no test on magnets, and in our tests on 54 other crystals with direct gaps over 1.2 eV, it missed the refractive index measured below the gap by 3% on average."}, "notes": ["The onsets share the error of HSE06's gap. In our tests on seven magnetic oxides of Ti or V, HSE06's gap was 0.9 to 2.2 eV wider than the measured one.", "The remaining notes are on the crystal's structure and ground state.", "In our tests on oxides, the gap in r²SCAN with a U missed measured ones by 0.5 eV on average, and was about as often too wide as too narrow.", "r²SCAN+U can choose the wrong magnetic order, or give one to a crystal that really has none."], "caution": "Some of these results are doubtful; see the notes after them.", "structure": {"origin_choice": 2, "cell": {"a": 8.215, "b": 8.777, "c": 9.33}, "sites": [["Ca", "8a", 0.125, 0.125, 0.125], ["V", "16d", 0.5, 0.5, 0.5], ["O", "32h", 0.0078, 0.0217, 0.7253]], "relaxed_in": "r²SCAN+U (U = 1 eV on V)", "starting_structure": "a calculated one from the Materials Project"}, "values": {"refractive_index_at_long_wavelengths": 2.04, "electronic_permittivity": 4.14, "refractive_index_at_589_nm": 2.11, "refractive_index_at_589_nm_by_polarisation": {"along a": 2.13, "along b": 2.17, "along c": 2.03}, "birefringence_at_long_wavelengths": 0.115, "birefringence_at_589_nm": 0.137, "abbe_number": null, "onset_of_direct_absorption_at_1_per_μm_eV": 2.77, "onset_above_band_gap_eV": 0.15, "onset_of_direct_absorption_at_10_per_μm_eV": 2.94, "direct_absorption_at_589_nm_per_μm": 0, "efficiency_of_an_ideal_solar_cell_0.5_μm_thick_by_direct_absorption_percent": 7.1}, "ground_state": {"method": "r²SCAN+U", "program": "dft", "energy_above_hull_meV_per_atom": 77, "magnetic_order": "antiferromagnetic"}, "notes_on_the_results": {"notes": ["Every transition is moved up by 1.42 eV, which makes the least direct gap 2.70 eV, as in HSE06. The band gap in HSE06 is 2.62 eV, and without phonons nothing is absorbed between the two.", "The transition across r²SCAN+U's least direct gap is forbidden or nearly so: its Kane energy 2|p|²/m is under 0.01 eV. No transition at that point up to 3.0 eV higher has a mean Kane energy of 1 eV.", "The polarisations' onsets lie close together: their spread, from where one reaches 1 per μm to where all do, is 0.08 eV.", "Up to 10 eV, the mean ε₂, smoothed, has peaks of 1.4 at 3.0 eV, 0.32 at 4.3 eV, 2.4 at 5.6 eV and 7.3 at 8.5 eV.", "The mean index rises by 0.0966 from 656 to 486 nm, for an Abbe number of 11.5, which doesn't count, since the crystal absorbs at or near those wavelengths.", "Sunlight (AM1.5G) offers 4.9 mA/cm² above the band gap of 2.62 eV, of which a film 500 nm thick on a mirror, with no reflection at its front, absorbs 3.3 by direct transitions. With only the radiative loss of a perfect absorber with that gap, a film's efficiency would be 7.1%. That is as uncertain as the absorption near the edge.", "The shift exceeds the gap that it corrects, so the strength of the absorption near the edge is uncertain. Where that absorption is strong, the index is uncertain too, even at long wavelengths. In a magnet one shift for all transitions is crude, and those within an ion's own shell, which colour many such crystals, are missing.", "The remaining notes are on the crystal's structure and ground state.", "The crystal's relaxation began in space group I4_1/amd with 14 atoms in the primitive cell, and didn't keep that symmetry.", "The crystal lies 77 meV per atom above another structure of this formula, one from the Materials Project in space group P2_1/c."]}, "run_times": {"this_property": ["HSE06 single point with band energies (28 atoms, 32 k-points, bands at 3 k-points, spin-polarised): 3.1 min on 16 vCPUs (AMD EPYC).", "r²SCAN+U single point with independent-particle optics, 2 runs (28 atoms, 108 k-points, spin-polarised): 73 s (1 k-point for the optics, 95 empty bands) and 16 min (136 empty bands) on 16 vCPUs (AMD EPYC).", "Together these used 5.5 vCPU-hours."]}}